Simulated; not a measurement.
{"formula": "LiTa3O8", "space_group": "C2/c", "property": "point defect", "of": {"defect": "Cl on O's site", "site": ["O", "8f", 0.1461, 0.0491, 0.064]}, "method": {"name": "HSE06 supercell at one k-point, with the atoms held where r²SCAN left them after a search in PBEsol, and corrected for its size", "program": "VASP 6.6.1, with our DFT code for the band gap and the permittivities, and pydefect 0.10.1 for the correction"}, "notes": ["Only the nearest neighbours are listed, so longer bonds may be left out.", "In such a compound of Ta, HSE06's gap may be too wide as well as too narrow, and the levels' depths err with it.", "The remaining notes are on the crystal's structure and ground state.", "In a wide-gap oxide of Ti, V, Nb, Ta, Mo or W, the gap in r²SCAN is typically 0 to 15% below the measured edge of absorption, by our tests."], "caution": "Some of these results are doubtful; see the notes after them.", "structure": {"cell": {"a": 9.429, "b": 11.566, "c": 5.045, "beta": 90.94}, "sites": [["Li", "4e", 0, 0.1572, 0.25], ["Ta", "4e", 0, 0.6692, 0.25], ["Ta", "8f", 0.2406, 0.0868, 0.7463], ["O", "8f", 0.1166, 0.3219, 0.0754], ["O", "8f", 0.1167, 0.1969, 0.6048], ["O", "8f", 0.1325, 0.4365, 0.5817], ["O", "8f", 0.1461, 0.0491, 0.064]], "relaxed_in": "r²SCAN", "starting_structure": "a measured one from the Crystallography Open Database"}, "values": {"host_band_gap_eV": 4.94, "stable_charges": null, "transition_levels": [{"charges": "+1/-1", "above_valence_band_eV": null, "below_conduction_band_eV": null}]}, "ground_state": {"method": "r²SCAN", "program": "our DFT code", "energy_above_hull_meV_per_atom": 0, "magnetic_order": "none"}, "notes_on_the_results": {"notes": ["Charges from +1 to −1 were calculated, in a supercell of 96 atoms whose images lie 10.1 Å apart. There, at one mean-value k-point, away from Γ, VASP relaxed 13 defect structures with PBEsol, and then, with r²SCAN, the best at each charge that the defect held. A relaxation stops, often at its first step in the second functional, once it is predicted to gain under 4 meV more in the first or 8 meV in the second, and that gain is counted. One that runs out of steps may have up to 50 meV left. The size correction (after Kumagai and Oba) uses a static permittivity of 24 to 30 by axis. Of three sites it is on the one that is lowest at a charge of +1, by 0.26 and 0.50 eV in PBEsol. Its other charges were started only there, and on another site its levels may differ. Of the four sites that O has, only three were calculated.", "VASP then ran HSE06 on three of the defect's structures and on the perfect cell, with the atoms held. Those are the states that were stable in r²SCAN or might become so, and the hybrid hasn't tested any other charge. The valence-band top is the perfect cell's highest level, moved by r²SCAN's step from its k-point to the true top, and the gap of 4.9 eV is HSE06's by our DFT code. These values leave out spin–orbit coupling, which narrows the ground state's gap by 0.03 eV.", "As the Fermi level rises through the gap, the defect's charge seems to go from +1 to −1. (+1/−1) isn't settled: at a charge of 0, the study in r²SCAN, with self-interaction taken out, traps its electron, and the hybrid binds it less than that study does, and by under 0.6 eV if at all, on a structure from that study. Whatever that state's energy, the charges +1 and −1 cross 4.69 eV above the valence-band top and 0.25 eV below the conduction-band bottom, so the donor level is at least that deep. The charge of −1 may not be stable at all, since the state at a charge of 0 may lie lower.", "Counting from the valence-band top, the study from r²SCAN's energies, in the same gap, has (+1/0) at 4.53 eV; (0/−1) unsettled at 4.83 eV. That study's energy at a charge of 0 isn't plain r²SCAN's, whose self-interaction tends to spread a carrier. The trapped electron's energy is taken from its orbital, as calculated in the same structure without that carrier.", "At a charge of +1, it has 1 Li at 2.28 Å and 2 Ta at 2.42 to 2.50 Å, where O had 2 Ta at 1.90 to 2.02 Å and 1 Li at 2.09 Å, and lies 0.4 Å off the site. At a charge of −1, it has 1 Li at 2.19 Å and 2 Ta at 2.37 Å, where O had 2 Ta at 1.90 to 2.02 Å and 1 Li at 2.09 Å, and lies 0.6 Å off the site, and one Li atom has moved 0.8 Å away from the defect's site.", "With self-interaction taken out, the study in r²SCAN traps an electron 0.41 eV from the conduction-band bottom, at a charge of 0. Methods can differ by half an eV or more on such a carrier, even on one structure.", "At a charge of −1 the extra electrons spread widely from each of the search's usual starting structures that settled in PBEsol, whose conduction band lies too low. So four distorted starting structures were relaxed again at a k-point where that band lies 0.20 eV higher. The lowest structure that kept those electrons localised was relaxed in r²SCAN at the usual k-point, and kept them there too.", "These further numbers aren't settled. A state at a charge of 0 isn't counted, since a carrier is bound less than in r²SCAN with its self-interaction taken out. If it is counted, then by HSE06's own states, at +1, 0 and −1, the metastable (+1/0) lies 0.18 eV below the conduction-band bottom.", "The remaining notes are on the crystal's structure and ground state.", "The crystal's relaxation moved far from the starting structure."], "on_the_method": {"known_error": "Twenty donors' levels were 0.13 eV from measured ones on average, but the eight deeper than 0.1 eV were 0.3 off and the worst 1.2."}}, "run_times": {"this_property": ["Our DFT code, r²SCAN single point (24 atoms, 36 k-points): 11 s on 4 vCPUs (AMD EPYC).", "Our DFT code, HSE06 single point with band energies (24 atoms, 24 k-points, bands at 3 k-points): 90 s on 16 vCPUs (AMD EPYC).", "Our DFT code, r²SCAN single point with band energies (24 atoms, 90 k-points, bands at 4 k-points): 9 s on 16 vCPUs (AMD EPYC).", "Our DFT code, r²SCAN DFPT Γ-point phonons, permittivity and Born charges with their ground state (24 atoms, 36 k-points, further k-points of its own for the field's response): 46 s on 16 vCPUs (AMD EPYC).", "pydefect, finite-size charge corrections, 19 runs: 2 to 4 s each on 4 vCPUs, summing to 50 s.", "Its runs, timed or not, include those on the perfect crystal, and the semilocal search for the defect's structures."]}}